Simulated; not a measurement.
{"formula": "K2MgSnTe4", "space_group": "I-42m", "property": "band gap", "method": {"name": "HSE06, without phonons or spin–orbit coupling, but for the values that name the coupling", "program": "dft", "known_error": "In our tests on 150 semiconductors to which it gave 1 to 4 eV, HSE06 missed the measured gap by 0.3 eV on average, and was up to about 1 eV too narrow in ionic ones."}, "notes": ["HSE06's band edges were sought on its k-mesh, at points where the ground state's bands lie at or near their edges, and where its own levels pointed to a narrower gap. So a place that symmetry doesn't fix is usually taken from those bands, and is only rough.", "The change that spin–orbit coupling makes to the gap is from HSE06 made self-consistent with it.", "In our tests on 16 gaps under 4 eV, HSE06 with the coupling was 0.2 eV narrower than measured on average, and it can be 1 eV narrower in an ionic crystal.", "Coordinates of k are in the reciprocal axes of the conventional cell."], "values": {"band_gap_eV": 1.62, "gap_type": "indirect", "valence_top_at": "near k = (0.23, 0.23, 0)", "conduction_bottom_at": "zone-boundary point k = (1, 0, 0)", "least_direct_gap_eV": 1.78, "least_direct_gap_at": "zone-boundary point k = (1, 0, 0)", "band_gap_with_spin_orbit_eV": 1.47, "least_direct_gap_with_spin_orbit_eV": 1.77}, "structure": {"cell": {"a": 8.612, "c": 7.274}, "sites": [["K", "4c", 0, 0.5, 0], ["Mg", "2a", 0, 0, 0], ["Sn", "2b", 0, 0, 0.5], ["Te", "8i", 0.1754, 0.1754, 0.2571]], "relaxed_in": "r²SCAN+rVV10", "starting_structure": "a calculated one, made by putting other elements into a structure from the Materials Project or the Crystallography Open Database and relaxing it with the learned potential PET-OMat"}, "ground_state": {"method": "r²SCAN+rVV10", "program": "dft", "energy_above_hull_meV_per_atom": 0, "band_gap_eV": 1.22, "band_gap_with_spin_orbit_eV": 1.1, "magnetic_order": "none"}, "run_times": {"this_property": ["HSE06 single point with band energies, 2 runs (8 atoms): 14 s (3×3×3 k-mesh, bands at 3 k-points) and 16 s (4×4×4 k-mesh, bands at 2 k-points) on 16 vCPUs.", "HSE06+SOC single point with band energies (8 atoms, 3×3×3 k-mesh, bands at 3 k-points): 99 s on 16 vCPUs (AMD EPYC).", "Together these used 34 vCPU-minutes."]}}